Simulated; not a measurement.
{"formula": "CuScO2", "space_group": "P6_3/mmc", "property": "spin–orbit splittings at the band edges", "method": {"name": "r²SCAN with spin–orbit coupling", "program": "dft", "known_error": "In our tests on 11 semiconductors with no atom heavier than tellurium, r²SCAN's split-off energies were typically 5% under the measured ones (in Carrier and Wei, arXiv:cond-mat/0403409), while its gaps are usually too narrow, and its spin splittings have had only one test against measurement (Sakano et al., arXiv:1205.3005)."}, "notes": ["The bands, and so the gap, were made self-consistent with spin–orbit coupling, with no atom moved.", "The crystal has an inversion, which with time reversal keeps every level twofold, so no band's spins are split.", "The remaining notes are on the crystal's structure and ground state.", "r²SCAN binds monovalent Cu in oxides too weakly against divalent Cu and the metal, by about 0.1 eV for each Cu atom in our test against measurement. So it makes Cu₂O unstable against CuO and Cu, though the real one is stable.", "r²SCAN puts Cu's and Ag's filled d levels too high, so such a compound's gap is typically 0.8 to 1.5 eV too narrow, and can close."], "structure": {"cell": {"a": 3.216, "c": 11.351}, "sites": [["Cu", "2c", "1/3", "2/3", 0.25], ["Sc", "2a", 0, 0, 0], ["O", "4f", "1/3", "2/3", 0.0895]], "relaxed_in": "r²SCAN", "starting_structure": "a measured one from the Crystallography Open Database"}, "values": {"r²SCAN_gap_without_the_coupling_eV": 2.57, "r²SCAN_gap_with_the_coupling_eV": 2.56, "valence_top_at": "H", "conduction_bottom_at": "M", "valence_spin_splitting_meV": 0, "valence_spin_splitting_coefficient_α_eV_Å": 0, "conduction_spin_splitting_meV": 0, "conduction_spin_splitting_coefficient_α_eV_Å": 0}, "measured": ["Measured on CuScO2 (phase not stated): optical gap 3.3 eV."], "ground_state": {"method": "r²SCAN", "program": "dft", "energy_above_hull_meV_per_atom": 12, "magnetic_order": "none"}, "notes_on_the_results": {"notes": ["Without the coupling, neither edge is a threefold level that lies clear of the other bands, so no split-off energy is given."]}, "run_times": {"this_property": ["r²SCAN+SOC single point with band energies (8 atoms, 98 k-points, with a search for the band edges): 27 s on 16 vCPUs (AMD EPYC)."]}}